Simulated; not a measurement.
{"formula": "Sr2InGaS5", "space_group": "Cmc2_1", "property": "Seebeck coefficient against doping and temperature", "of": {"carriers": "holes"}, "method": {"name": "Boltzmann equation at a constant relaxation time, on r²SCAN's bands with spin–orbit coupling", "program": "The DFT code and BoltzTraP2 26.3.1", "known_error": "In our only tests with gaps over 1 eV in r²SCAN, on three oxides and TiCoSb, whose gaps reach 2.2 eV, it fell short of all 14 measured coefficients, typically by a third. Our checks add no k-points between the lines that a note describes, so a value can occasionally be off by several times what they show, above all where many bands cross near an edge, as in a supercell."}, "notes": ["Each mass is that of one parabolic band with as many holes and the same conductivity or Seebeck coefficient.", "The values without an axis are for grains of all orientations side by side.", "While one sign of carrier conducts, the coefficient depends on how the relaxation time changes with energy, and not on its length. The second set of values has scattering in proportion to the density of states, which in doped crystals missed measurements by more, nearly always falling short, and sometimes had the wrong sign.", "Doping only moves the Fermi level in the static crystal's bands, which is crude at 10²¹ per cm³. Phonon drag and polarons are left out, and whether the crystal can be so doped or so heated isn't calculated.", "The remaining notes are on the crystal's structure and ground state.", "The gap in r²SCAN is typically 20 to 30% too narrow, by our tests."], "caution": "Some of these results are doubtful; see the notes after them.", "structure": {"cell": {"a": 3.868, "b": 18.013, "c": 12.096}, "sites": [["Sr", "4a", 0, 0.1134, 0], ["Sr", "4a", 0, 0.1227, 0.3698], ["In", "4a", 0, 0.2186, 0.6521], ["Ga", "4a", 0, 0.4399, 0.2379], ["S", "4a", 0, 0.0471, 0.6324], ["S", "4a", 0, 0.2854, 0.0081], ["S", "4a", 0, 0.3171, 0.2971], ["S", "4a", 0, 0.3557, 0.6814], ["S", "4a", 0, 0.4979, 0.4005]], "relaxed_in": "r²SCAN", "starting_structure": "a calculated one from the Alexandria database"}, "values": {"net_doping_per_cm3": [1e+18, 1e+19, 1e+20, 1e+21], "seebeck_coefficient_microvolt_per_K": {"300 K": [601, 405, 222, 93], "600 K": [729, 531, 337, 166], "900 K": [792, 594, 397, 210]}, "seebeck_coefficient_with_scattering_by_density_of_states_microvolt_per_K": {"300 K": [505, 309, 130, 17], "600 K": [631, 433, 240, 88], "900 K": [707, 509, 314, 140]}, "seebeck_coefficient_by_axis_microvolt_per_K": {"a": {"300 K": [594, 398, 217, 103], "600 K": [741, 543, 350, 184], "900 K": [811, 613, 416, 230]}, "b": {"300 K": [605, 408, 219, 62], "600 K": [701, 503, 307, 127], "900 K": [759, 561, 364, 177]}, "c": {"300 K": [610, 414, 230, 95], "600 K": [726, 528, 333, 155], "900 K": [777, 579, 381, 190]}}, "conductivity_over_relaxation_time_1e18_per_ohm_m_s": {"300 K": [0.015, 0.15, 1.4, 8.9], "600 K": [0.0095, 0.095, 0.92, 7.7], "900 K": [0.0075, 0.075, 0.74, 6.7]}, "conductivity_over_relaxation_time_by_axis_1e18_per_ohm_m_s": {"a": {"300 K": [0.021, 0.21, 1.9, 12], "600 K": [0.014, 0.14, 1.4, 12], "900 K": [0.012, 0.12, 1.2, 11]}, "b": {"300 K": [0.008, 0.08, 0.76, 4.6], "600 K": [0.0047, 0.047, 0.45, 3.3], "900 K": [0.0032, 0.032, 0.31, 2.6]}, "c": {"300 K": [0.015, 0.15, 1.4, 9.7], "600 K": [0.0098, 0.098, 0.96, 7.9], "900 K": [0.0074, 0.074, 0.73, 6.5]}}, "fermi_level_below_the_valence_band_top_eV": {"300 K": [-0.11, -0.05, 0.01, 0.11], "600 K": [-0.3, -0.18, -0.06, 0.08], "900 K": [-0.52, -0.34, -0.16, 0.03]}, "conductivity_mass_in_electron_masses": {"300 K": [1.9, 1.9, 2.1, 3.2], "600 K": [3.0, 3.0, 3.1, 3.7], "900 K": [3.8, 3.8, 3.8, 4.2]}, "seebeck_mass_in_electron_masses": {"300 K": [2.3, 2.3, 2.5, 3.3], "600 K": [3.1, 3.1, 3.2, 3.5], "900 K": [3.4, 3.4, 3.4, 3.5]}, "highest_power_factor_over_relaxation_time_1e10_W_per_m_K2_s": {"300 K": 8.1, "600 K": 21, "900 K": 30}, "doping_at_that_power_factor_per_cm3": {"300 K": 4e+20, "600 K": 1e+21, "900 K": 1e+21}, "seebeck_coefficient_at_that_power_factor_microvolt_per_K": {"300 K": 134, "600 K": 166, "900 K": 210}, "gap_of_these_bands_eV": 2.22}, "ground_state": {"method": "r²SCAN", "program": "dft", "energy_above_hull_meV_per_atom": 20, "magnetic_order": "none"}, "notes_on_the_results": {"notes": ["The bands have a gap of 2.22 eV, against a gap of 2.24 eV without spin–orbit coupling.", "The sums count the calculated bands' states within 1.2 eV of the band edges, with BoltzTraP2's limit on the Fermi function's argument (fd._FD_XMAX) set to 60. For the second set, our script finds the mean squared velocity at each energy in bins of 0.005 meV, on up to eight randomly shifted k-meshes.", "BoltzTraP2 interpolated the bands from 336 k-points that symmetry leaves distinct, and misses further points near the edges by about 1 meV. The crystal's lattice planes lie up to 12.1 Å apart, so each k-point near a band edge was put on a line of 12 across the zone, at right angles to those planes. As a check, the sums were repeated with lines of half as many, and with a Fourier series that is smoother from one line to the next, each time with other random shifts. That changes the given tables of Seebeck coefficients and conductivities by 2% or less, with a coefficient's size taken as at least 86 μV/K and at most 500.", "The highest power factor is sought among the dopings of 10¹⁷ to 10²¹ per cm³ that give the coefficient the carriers' own sign, and leave the Fermi level within 0.5 eV of the gap. At 600 and 900 K it is still rising at one of those limits."]}, "run_times": {"this_property": ["r²SCAN+SOC single point with band energies, 3 runs (18 atoms, 24 k-points): from 30 s (bands at 28 k-points) to 1.7 min (bands at 86 k-points) on 16 vCPUs (AMD EPYC), summing to 3.8 min.", "r²SCAN+SOC single point with band energies (18 atoms, 24 k-points, bands at 171 k-points): 2.6 min on 16 vCPUs (Intel Xeon).", "BoltzTraP2, band interpolation and Boltzmann transport, 3 runs (18 atoms, 36 bands): from 18 s (258 irreducible k-points) to 21 s (336 irreducible k-points) on 4 vCPUs (AMD EPYC), summing to 58 s.", "Together these used 1.8 vCPU-hours."]}}